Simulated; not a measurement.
{"property": "binding energies and charge levels of a defect pair", "host": "litharge-type SnO", "formula": "SnO", "space_group": "P4/nmm", "defect": "Ga on a site of Sn next to a vacancy of Sn", "symbol": "Ga_Sn–v_Sn", "method": "The defects' values and the gaps are calculated by DFT, and not measured. The main ones are the hybrid HSE06's, with r²SCAN's beside them where those were obtained. The program is the DFT code, a plane-wave PAW code, at 420 eV, with one mean-value k-point in each supercell. In every functional the cell is held at r²SCAN's lattice, and the host's sites and the distances between them are r²SCAN's. At each charge r²SCAN relaxed many starts in the small cell (sites, bonds made or broken, spins and random moves), and the best of those in the main cell. HSE06 then relaxed the best few at the charges that might be stable, with further starts where a carrier might settle on one atom. Charged cells have Kumagai and Oba's correction (Phys. Rev. B 89, 195205), by our own code, with the static permittivity. Band edges are the perfect crystal's in the same functional, a hybrid's from a coarse mesh plus r²SCAN's change to a fine one, and they aren't shifted to the measured gap. As a check of the size, r²SCAN's lowest structures were relaxed again in the large cell. There is no spin–orbit coupling, dispersion term or vibrational energy. Each run's spin is collinear and fixed. Open shells with no net spin were tried only on dangling bonds in a covalent crystal, or where some moments had turned over by themselves. Holes on separate anions were mostly tried only with parallel spins, so their net spin is undecided.", "known_error": "Against 60 measured levels of pairs, most of them in Si and none a deep one in an oxide, this method's HSE06 missed by 0.09 eV on average and by at most 0.42, so close levels or spins may be in the wrong order, and 14 of the 60 came out metastable or at or beyond a band's edge. Against 18 measured binding energies HSE06 missed by 0.21 eV on average and by at most 0.74, nearly always binding too strongly. Other functionals' values weren't checked against measurements. Levels in wide-gap oxides and nitrides are probably less sure, since they move with the share of exact exchange. The large cell moved about 95% of r²SCAN's levels and bindings by 0.09 eV or less, though it tends to move a layered host's further. Searching 61 defects again, with three times the random moves, found a lower state in HSE06 for 5 of them, by 0.2 to 0.5 eV, and at 7 of 183 stable charges.", "definitions": "The two parts are nearest neighbours of their kinds of site, and an interstitial lies beside its partner or on an atom beside it. A binding energy is the separate parts' energy less the pair's, so it's positive where they attract. At a fixed charge the parts share it in the cheapest way that their counted states allow, which may leave a hole (h⁺) or an electron (e⁻) to the crystal. At a given Fermi level each has its own stable charge, and electrons come and go at that level. A neutral defect is the lowest of its neutral state and its charged ones with their carriers given to the crystal, at the band's edge or self-trapped. Each charge has the lowest sites, shape and spin that were found for it, so a level may join states on unlike sites. Levels are thermodynamic. Stable charges, structures and unlabelled values are HSE06's. A level at or just beyond an edge is of a localised state, and may lie inside the real gap, above all where HSE06's is too narrow. Another functional's values are for the same charges, from its own valence band, and may lie outside its own gap. They're left out where no such state was obtained in it, or its lowest isn't counted. A state isn't counted if a carrier has over 30% of its weight spread on the far half of the atoms, so shallow, hydrogen-like levels are missing, and such a donor or acceptor shows as charged across the gap. Nor is one in which the host breaks down at an extreme charge, by joining its anions with more holes than the parts bring or by further atoms leaving their sites, though most that have a milder charge's shape do count, as do most pairs with v_O at +2. Such states weren't searched in full. A state's energy is its cell's less the perfect cell's, with its electrons exchanged at the valence band's top and no reservoir for its atoms. Its nearest atoms are in Å from its middle. An atom's moment is the spin in its share of the cell, which can be a neighbour's dangling bond's. A small v is a vacancy.", "notes_with_values_in_HSE06_unless_they_name_another_method": [], "band_gap_eV": {"HSE06": 0.61, "r2SCAN": 0.37}, "binding_energies": {"at_fixed_charge": [{"reaction": "Ga_Sn(+1) + v_Sn(-2) → Ga_Sn–v_Sn(-1)", "binding_eV": {"HSE06": 0.95}}], "by_fermi_level_in_HSE06": [{"fermi_level": "the valence band's top", "reaction": "Ga_Sn(+1) + v_Sn(-2) → Ga_Sn–v_Sn(-1)", "binding_eV": {"HSE06": 0.95}}, {"fermi_level": "mid-gap", "reaction": "Ga_Sn(-1) + v_Sn(-2) → Ga_Sn–v_Sn(-1) + 2 e⁻", "binding_eV": {"HSE06": 0.73}}, {"fermi_level": "the conduction band's bottom", "reaction": "Ga_Sn(-1) + v_Sn(-2) → Ga_Sn–v_Sn(-1) + 2 e⁻", "binding_eV": {"HSE06": 0.12}}], "between_neutral_defects_in_HSE06": {"binding_eV": {"HSE06": 1.12}, "with_their_carriers_in_the_crystal": ["Ga_Sn–v_Sn(-1)", "v_Sn(-2)"]}}, "stable_charges_in_HSE06": [-1], "charge_transition_levels": [], "parts_alone": {"Ga_Sn": {"stable_charges_in_HSE06": [1, 0, -1], "charge_transition_levels": [{"transition": "(+1/0)", "above_valence_band_eV": {"HSE06": 0.16}, "below_conduction_band_in_HSE06_eV": 0.45}, {"transition": "(0/-1)", "above_valence_band_eV": {"HSE06": 0.23}, "below_conduction_band_in_HSE06_eV": 0.39}]}, "v_Sn": {"stable_charges_in_HSE06": [-2], "charge_transition_levels": []}}, "states": [{"method": "HSE06", "charge": 1, "stable_for_fermi_levels_eV": null, "net_spin_μB": 0, "structure": "One O lies between the sites, with 1 Ga at 1.79 Å and 1 Sn at 2.10 Å. One Ga lies 0.43 Å from a 4-fold site of Sn, with 4 O at 1.79 to 1.91 Å. One O lies between the sites, with 2 Sn at 1.94 to 2.08 Å. A 4-fold site of Sn is empty, 4.34 Å from the O, 4.10 Å from the Ga and 6.00 Å from the O. A 4-fold site of O is empty, 3.40 Å from the O, 2.33 Å from the Ga and 4.43 Å from the O. A 4-fold site of O is empty, 5.12 Å from the O, 4.57 Å from the Ga and 4.46 Å from the O. Of the host's other atoms, these have drawn apart: O–Sn from 2.22 to 2.92 Å.", "energy_eV": {"HSE06": 8274.994}, "of_which_Kumagai_Oba_correction_eV": -0.189}, {"method": "HSE06", "charge": -1, "stable_for_fermi_levels_eV": [0.0, 0.61], "net_spin_μB": 0, "structure": "One O lies between the sites, with 1 Ga at 1.79 Å and 1 Sn at 2.11 Å. One Ga lies on a 4-fold site of Sn, with 4 O at 1.79 to 1.91 Å. A 4-fold site of Sn is empty, 3.83 Å from the O and 3.87 Å from the Ga. A 4-fold site of O is empty, 3.12 Å from the O and 2.16 Å from the Ga. The two empty sites are 2.22 Å apart. Those two atoms are 1.79 Å apart. Of the host's other atoms, these have drawn apart: Sn–O from 2.22 to 2.95 Å and Sn–O from 2.22 to 2.98 Å.", "energy_eV": {"HSE06": 8274.271}, "of_which_Kumagai_Oba_correction_eV": 0.333, "nearest_atoms": ["O 0.12 -1.19 -1.48", "Ga 0.02 -1.54 0.27", "O 1.60 -1.03 1.11", "O -1.62 -1.17 1.10", "O 0.03 -3.31 1.00", "Sn 1.54 0.16 -2.26", "Sn -2.11 0.48 2.40", "Sn 2.04 0.60 2.38", "O 2.07 2.36 1.24", "O -2.17 2.25 1.32", "O -0.16 4.44 1.36", "O 1.88 -1.42 -3.67", "O -0.03 0.54 -3.71", "Sn -1.95 0.45 -2.58", "Sn 1.81 -3.39 -2.59", "O -1.90 -1.41 -3.79", "Sn -1.85 -3.29 -2.61"], "next_state_found": {"method": "HSE06", "higher_by_eV": {"HSE06": 0.1}, "net_spin_μB": 0, "structure": "One O lies between the sites, with 1 Ga at 1.82 Å and 1 Sn at 2.10 Å. One Ga lies 0.37 Å from a 4-fold site of Sn, with 4 O at 1.82 to 1.90 Å. A 4-fold site of Sn is empty, 4.80 Å from the O and 3.27 Å from the Ga. A 4-fold site of O is empty, 3.23 Å from the O and 2.35 Å from the Ga. The two empty sites are 4.41 Å apart. Those two atoms are 1.82 Å apart. Of the host's other atoms, these have drawn apart: Sn–O from 2.22 to 3.00 Å and Sn–O from 2.22 to 3.07 Å."}}, {"method": "HSE06", "charge": -2, "stable_for_fermi_levels_eV": null, "net_spin_μB": 1, "structure": "One Ga lies 0.33 Å from a 4-fold site of Sn, with 4 O at 1.91 to 2.07 Å. A 4-fold site of Sn is empty, 3.78 Å from the Ga. Its largest moments, in μB, are 0.51 on Ga.", "energy_eV": {"HSE06": 8275.358}, "of_which_Kumagai_Oba_correction_eV": 0.875}, {"method": "HSE06", "charge": -3, "stable_for_fermi_levels_eV": null, "net_spin_μB": 0, "structure": "One Ga lies on a 4-fold site of Sn, with 4 O at 2.25 to 2.36 Å. A 4-fold site of Sn is empty, 3.78 Å from the Ga.", "energy_eV": {"HSE06": 8275.906}, "of_which_Kumagai_Oba_correction_eV": 1.554}], "search": {"charges_tried": [-3, -2, -1, 0, 1], "r2SCAN_relaxations_in_the_small_cell": 339, "r2SCAN_relaxations_in_the_main_cell": 34, "HSE06_relaxations": 12}, "host_crystal": {"lattice": "relaxed in r²SCAN", "primitive_cell_Å": ["3.8076 0.0000 0.0000", "0.0000 3.8076 0.0000", "0.0000 0.0000 4.9395"], "atoms_Å": ["Sn 0.9519 0.9519 1.1471", "Sn 2.8557 2.8557 3.7924", "O 2.8557 0.9519 0.0000", "O 0.9519 2.8557 0.0000"], "static_permittivity_in_r2SCAN_xx_yy_zz": [20.8, 20.8, 11.6], "supercells": {"small": {"atoms": 72, "nearest_image_Å": 11.3}, "main": {"atoms": 120, "nearest_image_Å": 13, "matrix": [[-1, -2, 2], [2, 1, 2], [-2, 3, 0]], "k_point": [0.23, -0.23, -0.25]}, "large": {"atoms": 240, "nearest_image_Å": 17}}}, "run_times": ["search of many r²SCAN relaxations, four at a time, in the small cell, 9 runs (71 to 72 atoms): 1,113 to 3,420 s each on 16 vCPUs (AMD EPYC, Intel Xeon).", "r²SCAN relaxation, in the main cell, 35 runs: 53 to 387 s each on 8 vCPUs (AMD EPYC).", "HSE06 band edges, in the primitive cell (4 atoms): 7 s on 32 vCPUs (AMD EPYC).", "r²SCAN band edges, in the primitive cell, 2 runs (4 atoms): 6 to 8 s each on 32 vCPUs (AMD EPYC).", "HSE06 relaxation, in the main cell, 13 runs: 6 to 11 s each on one H100.", "r²SCAN relaxation, in the large cell, 2 runs: 5 to 6 s each on one H100."]}